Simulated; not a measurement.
{"formula": "ScCo2NiC", "space_group": "P4/mmm", "property": "electric field gradients and quadrupole couplings", "method": {"name": "r²SCAN", "program": "our DFT code", "known_error": "In our tests on 74 crystals, none a known magnet or with a U, 83 quadrupole couplings lay typically 10% from the measured ones, but small ones can be far off, and in four salts with nearly degenerate d orbitals Fe's Mössbauer splittings were mostly 1.6 to 3 times too large."}, "notes": ["The gradients are for atoms at rest. Vzz is the tensor's principal value of largest size. A coupling is the size of eQVzz/h, for the isotope's tabulated quadrupole moment Q (Stone, IAEA, INDC(NDS)-0833, 2021).", "The gradient at Ni is less sure than the known error says. In our repeats of gradients over 0.3 × 10²¹ V/m² that passed our other checks, our DFT code's and VASP's sizes differed by over a quarter at 17 of 48 sites of Ni and 12 of 44 of Ir, against 4% of all others.", "The gradients are those of the magnetic state, whose order, uneven filling of the orbitals or slight distortion can give a site a gradient or an asymmetry that the structure's symmetry forbids. Where it makes a site's atoms differ, the largest is given. An NQR line leaves out the hyperfine field of that order, which would split it.", "The remaining notes are on the crystal's structure and ground state.", "r²SCAN puts the magnetic metals Cr, Fe and Co too low in energy beside many of their compounds, so one that has been made can seem unstable, most of all where that element is among its competing phases.", "r²SCAN can give a metal moments that are too large, or that the real one lacks, and can choose the wrong order."], "caution": "Some of these results are doubtful; see the notes after them.", "values": {"sites": {"Sc": {"Vzz_1e21_V_per_m2": -0.48, "asymmetry": 0.0, "Vzz_axis": "along c", "isotope": "45Sc", "quadrupole_coupling_size_MHz": 2.57, "highest_NQR_line_MHz": 0.551}, "Co": {"Vzz_1e21_V_per_m2": 4.38, "asymmetry": 0.36, "isotope": "59Co", "quadrupole_coupling_size_MHz": 44.5, "highest_NQR_line_MHz": 9.4}, "Ni": {"Vzz_1e21_V_per_m2": -1.42, "asymmetry": 0.0, "isotope": "61Ni", "quadrupole_coupling_size_MHz": 5.56, "highest_NQR_line_MHz": 2.78}, "C": {"Vzz_1e21_V_per_m2": -0.09, "asymmetry": 0.0}}}, "structure": {"cell": {"a": 3.868, "c": 3.817}, "sites": [["Sc", "1a", 0, 0, 0], ["Co", "2e", 0, 0.5, 0.5], ["Ni", "1c", 0.5, 0.5, 0], ["C", "1d", 0.5, 0.5, 0.5]], "relaxed_in": "r²SCAN", "starting_structure": "a calculated one from the Alexandria database"}, "ground_state": {"method": "r²SCAN", "program": "our DFT code", "energy_above_hull_meV_per_atom": 103, "magnetic_order": "ferromagnetic"}, "notes_on_the_results": {"notes": ["At Co, Ni and C, a coarser mesh of k-points may change the gradient by up to a quarter, or by 0.04 × 10²¹ V/m² where it is small."]}, "run_times": {"this_property": ["Our DFT code, r²SCAN single point with electric field gradients (5 atoms, 6,750 k-points, spin-polarised): 49 s on 16 vCPUs (AMD EPYC).", "Our DFT code, r²SCAN single point with electric field gradients (5 atoms, 3,168 k-points, spin-polarised): 95 s on 4 vCPUs (AMD EPYC).", "Together these used 19 vCPU-minutes."]}}